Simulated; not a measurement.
{"formula": "CaY5Mg6", "space_group": "Immm", "property": "orbital make-up of the electronic states", "method": {"name": "r²SCAN, with Löwdin's projections of the states", "program": "our DFT code", "known_error": "In our tests on 61 crystals, our DFT code and VASP agreed within 0.05 eV on a centre and 1 point on a share nine times in ten, but another choice of orbitals often changes a share by 10 to 60% of itself, and typically moves a centre by 0.1 eV, or by 0.3 for an early metal's d and 0.7 for a metal's p."}, "notes": ["Our DFT code projects the states on free atoms' orbitals, made orthogonal by Löwdin's method, and our own script averages over energy, so counts and shares are approximate.", "A shell's centre is the mean energy of the middle 80% of its filled states, over all its element's atoms, and its marks are the means around their 10% and 90% points. Its count includes its share of the bonds, so a formally empty shell has one too.", "Energies are from the Fermi level, and states are counted down to −17 eV. A shell may have gaps between its marks, so its centre is a mean and needn't be a level. Weight in a distant band can pull a mark far out, and the centre too.", "Densities of states are of both spins, and are converged to about 5%, except beside narrow peaks and in dips. Those at the Fermi level are averaged over about 0.1 eV, so beside a steep edge they take in its tail.", "The rest of the states lies in shells that aren't named, such as most elements' outer s, or in no orbital, as between the atoms. Most metals' empty p shells aren't projected on, so their neighbours' counts and shares take in part of that weight.", "The empty d shell of Ca is projected on for the shares, and not for the counts.", "The d shells of Ca and Y are wide enough to take in part of the neighbours' states, so their weight in the filled states and at the Fermi level can be too high.", "The remaining notes are on the crystal's structure and ground state.", "r²SCAN can give a metal moments that are too large, or that the real one lacks, and can choose the wrong order."], "structure": {"cell": {"a": 5.436, "b": 7.671, "c": 16.279}, "sites": [["Ca", "2a", 0, 0, 0], ["Y", "2d", 0.5, 0, 0.5], ["Y", "4i", 0, 0, 0.3326], ["Y", "4j", 0.5, 0, 0.1665], ["Mg", "4h", 0, 0.243, 0.5], ["Mg", "8l", 0, 0.2526, 0.1681]], "relaxed_in": "r²SCAN", "starting_structure": "a calculated one from the Alexandria database"}, "values": {"filled_shells": {"Y 4d": {"electrons_per_atom": 2.5, "centre_eV": -1.07, "lower_mark_eV": -2.7, "upper_mark_eV": -0.2}}, "states_at_the_fermi_level_per_eV_per_atom": 0.81, "mean_states_per_eV_per_atom_in_ranges_from_the_fermi_level": {"−1.5 to 0 eV": 0.8, "−0.3 to 0 eV": 1.01, "0 to 0.3 eV": 0.86, "0 to 1.5 eV": 0.76}, "shares_at_the_fermi_level_percent": {"Y 4d": 64, "Ca 3d": 6, "the rest": 30}, "states_at_the_fermi_level_per_eV_per_atom_of_its_element": {"Ca 3d": 0.58, "Y 4d": 1.26}}, "ground_state": {"method": "r²SCAN", "program": "our DFT code", "energy_above_hull_meV_per_atom": 9, "magnetic_order": "ferromagnetic"}, "notes_on_the_results": {"notes": ["Within 1.5 eV of the Fermi level the density of states, per eV and atom and averaged over about 0.1 eV, is highest (1.17) at +1.45 eV. Within 1.5 eV of the Fermi level it is lowest (0.38) at the lower end of that range."]}, "run_times": {"this_property": ["Our DFT code, r²SCAN single point with density of states, 4 runs (12 atoms, 7×7×7 k-mesh, 13×13×13 k-mesh for the density of states, spin-polarised): 2.1 to 4.2 min each on 16 vCPUs (AMD EPYC), summing to 12 min.", "Of these, the runs added for the analysis of the shells (methods run: r²SCAN) used 1.7 vCPU-hours.", "Of these, the runs added for the analysis of the Fermi level (methods run: r²SCAN) used 84 vCPU-minutes.", "A calculation may also rest on runs that weren't added for it."]}}